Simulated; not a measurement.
{"material": "amorphous Hf₅₀La₅₀ oxide", "family": "optical oxide films and glasses", "design": {"base": "Hf", "second": "La", "second_percent": 50, "third": null, "third_percent": 0, "fourth": null, "fourth_percent": 0}, "nominal_atomic_percent": {"Hf": 18.18, "La": 18.18, "O": 63.64}, "method": "One cell of this glass, which learned potentials quenched from the melt and DFT then relaxed. One cell's values scatter about the glass's. Springs kept the hot anions from pairing. So fast a quench leaves more disorder than a real glass has, and the composition may really crystallise or unmix. VASP then calculated the cells in r²SCAN+rVV10 at one k-point, without spin. A cell counts as relaxed if no force is over 0.15 eV/Å. A learned potential proposes how the ions follow a strain or a field, and directions in which it slides are pinned. That can leave one cell's modulus a fifth too high. The moduli are Voigt's averages, an upper bound. Neighbours are counted within 1.32 times the cation's usual distance to its three nearest anions, and their means are over the cations. The mean bond length averages each kind of bond's median. The formation energy is from the elements' crystals and molecules, whose runs had their own cutoff and k-meshes, with no correction. The electrons' responses are plain r²SCAN's. The spectrum is of independent electrons on a finer mesh, with the empty bands raised by HSE06's shift. Tauc's line is fitted where α is 30,000 to 200,000 per cm, and no gap is given where it ends well below the cells' lowest transitions. The index is at 633 nm, from ε∞ in a finite field, with that spectrum's dispersion.", "check_against_measurements": {"summary": "Against measurements on dense films and bulk glasses of oxides and oxynitrides, this method's mean error, and its root-mean-square error in a change, were: density 1% low and 5% (45 cases); Young's modulus 18% low and 21% (29 cases); index 1% high and 3% (34 cases); dielectric constant κ 3% low and 37% (76 cases); Tauc gap 13% low and 23% (31 cases, and 1 with no value). Over amorphous materials of all sorts, they were 1% high and 2% for 50 bond lengths, and 1% high and 13% for 53 coordination numbers. No formation energy or thermal conductivity was compared.", "properties": {"density": {"bar": "met", "least_change_taken_as_resolved": "12%"}, "Young's modulus": {"bar": "missed, with an error in a change of 21% (23% among films), against a bar of 11% and 64% for predicting no change", "least_change_taken_as_resolved": "26%"}, "refractive index": {"bar": "missed, with an error in a change of 4.1% among films, against a bar of 3.5% and 19% for predicting no change", "least_change_taken_as_resolved": "7%"}, "dielectric constant κ": {"bar": "missed, with an error in a change of 37% (45% among films), against a bar of 15% and 90% for predicting no change", "least_change_taken_as_resolved": "57%"}, "Tauc gap": {"bar": "missed, with an error in a change of 23%, against a bar of 9% and 39% for predicting no change", "least_change_taken_as_resolved": "26%"}, "mean bond length": {"bar": "missed, with an error in a change of 2.7% among films, against a bar of 2% and 22% for predicting no change", "least_change_taken_as_resolved": "4%"}, "mean coordination number": {"bar": "missed, with an error in a change of 13% (15% among films), against a bar of 10% and 69% for predicting no change", "least_change_taken_as_resolved": "17%"}}}, "known_limit": "In the comparison with measurements, five of nine films with much La or Zr had a calculated κ of 1.6 to 1.8 times the measured one, though two of LaLuO₃ had a third too little. So a rise in κ that comes from adding either may not be real.", "atoms_in_the_cell": {"Hf": 18, "La": 18, "O": 63}, "density_g_per_cm3": 7.682, "youngs_modulus_gpa": 102.667, "mean_coordination": 6.528, "mean_bond_length_angstrom": 2.305, "formation_energy_ev_per_atom": -3.766, "static_dielectric_constant": 19.52, "refractive_index": 2.061, "tauc_gap_ev": 5.361, "bulk_modulus_gpa": 108.623, "shear_modulus_gpa": 38.238, "electronic_dielectric_constant": 4.124, "hse06_gap_between_levels_at_gamma_ev": 5.031, "failures": [], "structure_from_the_learned_potential": {"cubic_cell_side_angstrom": 11.4, "positions_angstrom": {"Hf": [[11.187, 10.62, 9.703], [8.635, 0.688, 8.251], [10.43, 8.571, 1.219], [3.852, 10.743, 4.716], [9.492, 5.697, 2.169], [7.044, 0.016, 4.96], [2.34, 1.899, 9.772], [8.029, 8.552, 7.015], [3.402, 2.885, 2.658], [7.287, 2.726, 2.356], [8.04, 9.463, 10.262], [11.116, 7.203, 4.715], [9.221, 0.187, 2.008], [5.167, 7.878, 5.796], [8.1, 3.892, 8.337], [7.416, 5.657, 10.879], [2.125, 1.972, 5.836], [5.057, 7.905, 11.057]], "La": [[5.043, 10.586, 8.511], [2.689, 5.414, 4.911], [0.135, 3.81, 7.876], [9.89, 2.685, 11.187], [10.787, 7.047, 9.419], [2.673, 8.189, 2.287], [1.553, 4.856, 0.383], [1.954, 8.616, 6.885], [11.144, 3.031, 3.459], [3.692, 5.804, 8.938], [5.521, 2.782, 10.647], [5.155, 11.076, 1.381], [8.1, 5.526, 5.37], [7.306, 8.65, 3.011], [10.826, 11.168, 5.452], [1.388, 0.298, 1.54], [5.477, 5.56, 2.355], [5.311, 2.817, 5.873]], "O": [[5.391, 5.865, 11.335], [7.121, 7.633, 10.472], [0.631, 3.088, 10.259], [9.099, 5.077, 9.866], [10.716, 6.731, 0.557], [0.136, 2.156, 5.765], [1.48, 2.717, 1.791], [1.36, 5.689, 9.214], [3.15, 7.258, 0.163], [0.357, 9.036, 5.241], [9.722, 7.664, 2.942], [9.263, 2.215, 2.151], [1.773, 1.924, 7.932], [4.665, 4.199, 4.15], [5.249, 8.512, 1.621], [5.381, 3.167, 1.79], [0.825, 6.457, 6.211], [8.571, 10.637, 3.717], [9.279, 7.669, 5.757], [9.63, 2.504, 8.674], [8.561, 0.34, 6.264], [3.365, 3.685, 10.248], [7.614, 3.71, 0.384], [10.6, 0.36, 0.532], [10.981, 0.546, 3.237], [5.368, 0.401, 6.092], [2.101, 11.271, 5.741], [0.726, 9.367, 1.617], [3.159, 4.874, 2.106], [4.344, 8.197, 9.191], [10.254, 9.047, 10.674], [6.965, 1.897, 4.184], [8.959, 8.299, 8.74], [10.204, 5.335, 4.079], [7.87, 4.551, 3.1], [3.611, 1.389, 1.149], [7.804, 6.463, 1.369], [8.6, 9.661, 1.12], [4.158, 9.549, 6.578], [3.103, 10.503, 2.802], [7.267, 0.828, 1.432], [1.442, 0.168, 10.386], [7.376, 10.244, 8.314], [9.555, 4.851, 7.217], [3.805, 6.673, 6.696], [6.197, 6.916, 4.259], [7.116, 1.983, 8.726], [3.156, 3.623, 6.567], [9.051, 11.272, 10.028], [3.715, 8.408, 4.432], [10.61, 11.333, 7.947], [7.095, 3.968, 6.62], [3.63, 1.466, 4.295], [6.449, 4.617, 9.332], [1.2, 6.747, 3.44], [6.8, 9.353, 5.564], [1.917, 3.343, 4.245], [10.68, 4.303, 1.371], [6.737, 7.12, 7.013], [4.209, 1.084, 9.592], [0.668, 9.049, 8.76], [5.689, 10.64, 3.594], [6.021, 9.976, 10.73]]}}, "structure_relaxed_by_dft": {"cubic_cell_side_angstrom": 11.326, "positions_angstrom": {"Hf": [[11.076, 10.577, 9.716], [8.55, 0.671, 8.195], [10.371, 8.486, 1.157], [3.811, 10.884, 4.698], [9.447, 5.673, 2.198], [6.998, 11.314, 4.902], [2.32, 1.864, 9.797], [7.99, 8.753, 6.867], [3.355, 2.914, 2.64], [7.236, 2.738, 2.378], [7.91, 9.411, 10.172], [11.109, 7.272, 4.688], [9.147, 0.166, 1.971], [5.223, 7.661, 5.614], [8.03, 3.911, 8.305], [7.288, 5.639, 10.851], [2.106, 2.058, 5.881], [4.935, 7.892, 10.913]], "La": [[4.898, 10.497, 8.381], [2.663, 5.426, 4.886], [0.153, 3.803, 7.887], [9.787, 2.697, 11.12], [10.586, 6.971, 9.263], [2.672, 8.068, 2.248], [1.479, 4.911, 0.382], [2.027, 8.355, 7.091], [11.043, 2.996, 3.475], [3.724, 5.59, 8.842], [5.491, 2.718, 10.63], [5.103, 11.02, 1.317], [8.21, 5.611, 5.403], [7.276, 8.609, 2.918], [10.887, 11.032, 5.504], [1.365, 0.264, 1.566], [5.383, 5.623, 2.447], [5.328, 2.845, 5.875]], "O": [[5.283, 5.859, 11.264], [7.008, 7.587, 10.345], [0.615, 3.076, 10.23], [8.993, 5.041, 9.899], [10.708, 6.664, 0.505], [0.101, 2.178, 5.795], [1.423, 2.659, 1.831], [1.359, 5.675, 9.114], [3.056, 7.241, 0.111], [0.636, 9.007, 5.215], [9.686, 7.66, 2.92], [9.198, 2.177, 2.122], [1.771, 1.936, 7.952], [4.634, 4.155, 4.137], [5.171, 8.471, 1.541], [5.328, 3.128, 1.817], [0.805, 6.454, 6.214], [8.478, 10.571, 3.656], [9.338, 7.874, 5.706], [9.534, 2.519, 8.602], [8.501, 11.127, 6.309], [3.35, 3.635, 10.225], [7.521, 3.681, 0.408], [10.528, 0.301, 0.475], [10.894, 0.491, 3.236], [5.341, 0.397, 6.108], [2.109, 0.024, 5.804], [0.739, 9.288, 1.511], [3.1, 4.851, 2.061], [4.159, 8.257, 9.035], [10.077, 8.974, 10.565], [6.985, 1.895, 4.235], [8.839, 8.34, 8.606], [10.22, 5.341, 4.094], [7.909, 4.51, 3.103], [3.549, 1.38, 1.107], [7.771, 6.462, 1.351], [8.504, 9.61, 1.068], [4.0, 9.298, 6.046], [3.049, 10.364, 2.911], [7.189, 0.845, 1.388], [1.449, 0.128, 10.38], [7.188, 10.227, 8.314], [9.538, 5.008, 7.354], [3.856, 6.582, 6.701], [6.561, 6.819, 4.206], [7.036, 2.0, 8.592], [3.183, 3.668, 6.662], [8.899, 11.254, 9.976], [4.035, 7.167, 4.005], [10.554, 0.036, 7.969], [7.161, 3.97, 6.529], [3.645, 1.573, 4.322], [6.328, 4.585, 9.265], [1.159, 6.722, 3.35], [6.632, 9.27, 5.395], [1.887, 3.338, 4.255], [10.597, 4.277, 1.385], [6.775, 7.18, 6.91], [4.179, 1.024, 9.552], [0.619, 9.009, 8.751], [5.611, 10.663, 3.547], [5.861, 9.909, 10.625]]}}, "run_times": ["melt and quench on the learned potential PET-MAD-S 1.6, 6 runs (99 atoms): 11,687 to 22,250 s each on 4 vCPUs (AMD EPYC).", "r²SCAN+rVV10 relaxation in VASP, 6 runs (99 atoms): 528 to 6,086 s each on 16 vCPUs (AMD EPYC, Intel Xeon).", "r²SCAN response to a field in VASP, 4 runs (99 atoms): 1,940 to 4,527 s each on 16 vCPUs (AMD EPYC, Intel Xeon).", "r²SCAN+rVV10 force constants in VASP, 4 runs (99 atoms): 1,030 to 1,768 s each on 16 vCPUs (AMD EPYC, Intel Xeon).", "r²SCAN+rVV10 elastic constants in VASP, 6 runs (99 atoms): 1,671 to 4,473 s each on 16 vCPUs (AMD EPYC, Intel Xeon).", "HSE06 levels in VASP, 4 runs (99 atoms): 299 to 805 s each on 16 vCPUs (AMD EPYC, Intel Xeon).", "r²SCAN optical spectrum in VASP, 4 runs (99 atoms): 818 to 1,587 s each on 16 vCPUs (AMD EPYC, Intel Xeon)."]}